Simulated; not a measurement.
{"formula": "Y2RuZn2", "space_group": "C2/m", "property": "plasma frequency and Fermi velocity", "method": {"name": "r²SCAN", "program": "The DFT code and BoltzTraP2 26.3.1", "known_error": "In our tests on 28 metals, its plasma frequencies missed the measured ones by 13% in the median and were mostly too high, most of all in the magnets Fe and FeSn, at 1.7 and 2.6 times the measured."}, "notes": ["BoltzTraP2 interpolated the bands from 707 irreducible k-points. The sums over the Fermi surface are at 300 K, without spin–orbit coupling. The plasma frequency is Drude's, unscreened. All electrons are taken to have one mean free path λ, which isn't calculated. Correlations that make electrons heavier are left out."], "values": {"plasma_frequency_eV": 3.14, "rms_fermi_velocity_1e5_m_per_s": 3.33, "resistivity_times_mean_free_path_1e-16_ohm_m2": 17.8, "lowest_plasma_frequency_eV": 2.55, "highest_plasma_frequency_eV": 3.82, "resistivity_times_mean_free_path_along_best_axis_1e-16_ohm_m2": 12.6, "resistivity_times_mean_free_path_along_worst_axis_1e-16_ohm_m2": 25.8}, "structure": {"cell": {"a": 10.412, "b": 3.953, "c": 10.973, "beta": 111.62}, "sites": [["Y", "4i", 0.0037, 0, 0.3365], ["Y", "4i", 0.1973, 0, 0.1281], ["Ru", "4i", 0.3004, 0, 0.6829], ["Zn", "4i", 0.3313, 0, 0.4493], ["Zn", "4i", 0.4784, 0, 0.108]], "relaxed_in": "r²SCAN", "starting_structure": "a calculated one from the Alexandria database"}, "ground_state": {"method": "r²SCAN", "program": "dft", "energy_above_hull_meV_per_atom": 43, "magnetic_order": "none"}, "notes_on_the_results": {"notes": ["The plasma frequency is 3.82 eV along b, 2.92 at 12° from [10−1] and 2.55 at 9° from [101], with a root mean square of 3.14. On their own k-mesh, these sums have 0.72 states per eV and atom at the Fermi level.", "The resistivity times λ is 12.6 × 10⁻¹⁶ Ω m² along b, 19.6 at 6° from [10−1] and 25.8 at 3° from [101], with a harmonic mean of 17.8."]}, "run_times": {"this_property": ["r²SCAN single point with band energies, 5 runs (10 atoms, 240 k-points): from 7 s (bands at 111 k-points) to 21 s (bands at 320 k-points) on 16 vCPUs (AMD EPYC), summing to 83 s.", "BoltzTraP2, band interpolation and Boltzmann transport, 3 runs (10 atoms, 8 bands): from 3 s (111 irreducible k-points) to 4 s (707 irreducible k-points) on 4 vCPUs (AMD EPYC), summing to 11 s.", "Together these used 23 vCPU-minutes."]}}